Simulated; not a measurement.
{"formula": "Mg9In2Bi", "space_group": "P4/mmm", "property": "Bader charges", "method": {"name": "r²SCAN, with Bader's analysis of the density", "program": "our DFT code", "known_error": "In our tests on over 100 crystals, our DFT code's and VASP's mean charges of an element differed by 0.01 e in the median, and by about 0.3 e at most, in perchlorates, where our DFT code's match a calculation with all the electrons."}, "notes": ["Sites are numbered by element in the order of the structure's list, and are given only where an element's atoms differ by 0.05 e or more.", "A Bader charge is not an oxidation state: in a salt it's usually smaller, and in an alloy it also counts how the atoms share the space.", "Our own script averages the atoms' charges, and gives any maximum of the density on a bond between two like atoms of a non-metal or metalloid to those atoms.", "Electrons between the atoms, as in an electride, count as an atom's unless the density has a maximum there.", "The values leave out spin–orbit coupling."], "structure": {"cell": {"a": 4.492, "c": 13.557}, "sites": [["Mg", "1a", 0, 0, 0], ["Mg", "2e", 0, 0.5, 0.5], ["Mg", "2g", 0, 0, 0.3376], ["Mg", "4i", 0, 0.5, 0.177], ["In", "2h", 0.5, 0.5, 0.3378], ["Bi", "1c", 0.5, 0.5, 0]], "relaxed_in": "r²SCAN", "starting_structure": "a calculated one from the Alexandria database"}, "values": {"mean_charges_e": {"Mg": 1.09, "In": -3.59, "Bi": -2.62}, "charges_of_unlike_sites_e": {"Mg1": 0.95, "Mg2": 1.17, "Mg3": 1.17, "Mg4": 1.04}, "mean_basin_volumes_Å3": {"Mg": 11.6, "In": 57.7, "Bi": 53.9}}, "ground_state": {"method": "r²SCAN", "program": "our DFT code", "energy_above_hull_meV_per_atom": 29, "magnetic_order": "none"}, "run_times": {"this_property": ["Our DFT code, r²SCAN single point with Bader charges (12 atoms, 324 k-points): 36 s on 4 vCPUs (AMD EPYC)."]}}